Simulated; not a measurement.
{"formula": "YPd8In2", "space_group": "C2/m", "property": "plasma frequency and Fermi velocity", "method": {"name": "r²SCAN", "program": "The DFT code and BoltzTraP2 26.3.1", "known_error": "In our tests on 28 metals, its plasma frequencies missed the measured ones by 13% in the median and were mostly too high, most of all in the magnets Fe and FeSn, at 1.7 and 2.6 times the measured."}, "notes": ["BoltzTraP2 interpolated the bands from 7082 irreducible k-points. The sums over the Fermi surface are at 300 K, without spin–orbit coupling. The plasma frequency is Drude's, unscreened. All electrons are taken to have one mean free path λ, which isn't calculated. Correlations that make electrons heavier are left out."], "values": {"plasma_frequency_eV": 3.99, "rms_fermi_velocity_1e5_m_per_s": 4.99, "resistivity_times_mean_free_path_1e-16_ohm_m2": 16.9, "lowest_plasma_frequency_eV": 3.65, "highest_plasma_frequency_eV": 4.22, "resistivity_times_mean_free_path_along_best_axis_1e-16_ohm_m2": 15.3, "resistivity_times_mean_free_path_along_worst_axis_1e-16_ohm_m2": 19.1}, "structure": {"cell": {"a": 14.402, "b": 4.145, "c": 6.465, "beta": 107.86}, "sites": [["Y", "2a", 0, 0, 0], ["Pd", "4i", 0.0947, 0, 0.464], ["Pd", "4i", 0.1805, 0, 0.915], ["Pd", "4i", 0.357, 0, 0.8019], ["Pd", "4i", 0.4598, 0, 0.2791], ["In", "4i", 0.2798, 0, 0.3426]], "relaxed_in": "r²SCAN", "starting_structure": "a calculated one from the Alexandria database"}, "ground_state": {"method": "r²SCAN", "program": "dft", "energy_above_hull_meV_per_atom": 70, "magnetic_order": "none"}, "notes_on_the_results": {"notes": ["The plasma frequency is 4.22 eV at 4° from the normal to the bc plane, 4.09 along b and 3.65 at 4° from c, with a root mean square of 3.99. On their own k-mesh, these sums have 0.41 states per eV and atom at the Fermi level.", "The resistivity times λ is 15.3 × 10⁻¹⁶ Ω m² along b, 16.9 at 8° from a and 19.1 at 8° from the normal to the ab plane, with a harmonic mean of 16.9."]}, "run_times": {"this_property": ["r²SCAN single point with band energies, 18 runs (11 atoms, 240 k-points): from 13 s (bands at 320 k-points) to 80 s (bands at 885 k-points) on 16 vCPUs, summing to 8.7 min.", "BoltzTraP2, band interpolation and Boltzmann transport, 4 runs (11 atoms, 6 bands): from 5 s (121 irreducible k-points) to 41 s (2,577 irreducible k-points) on 4 vCPUs (AMD EPYC), summing to 64 s.", "BoltzTraP2, band interpolation and Boltzmann transport (11 atoms, 6 bands, 7,082 irreducible k-points): 1.9 min on 32 vCPUs (AMD EPYC).", "Together these used 3.4 vCPU-hours."]}}